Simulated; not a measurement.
{"material": "amorphous SiO₂/largely crystalline HfO₂ with an oxide layer of 75% Ac and 25% Ga", "family": "dipole layers between amorphous silica and largely crystalline hafnia", "design": {"dopant": "Ac", "codopant": "Ga", "share": 25}, "added_cations_1e14_per_cm2": {"Ac": 5.44, "Ga": 1.81}, "method": "Learned potentials made this structure. NEP89 quenched the two films, and PET-MAD relaxed them, and then, with every mass set to 25 u, melted the middle of the stack at 5000 K, held it at 3200 K for 4.5 ps, cooled it to 1400 K in 9 ps and then to 100 K, and relaxed it. r²SCAN at 500 eV (PAW, Γ point, dipole correction) then relaxed it for up to 12 steps, towards 0.12 eV/Å. Atoms tagged 0 stayed where the potentials put them, and those tagged 2 moved as one body. The undoped stacks' and crystalline oxides' values were calculated beforehand in the DFT code, with the same PAW files. A threshold shift is the vacuum step of a blank, which is the same stack with a layer of HfO₂, less this stack's.", "check_against_measurements": "This method missed its check: for six elements, differences between mean shifts were 0.32 V off, where 0.25 was allowed and predicting no change gives 0.44. That supports a large change's direction, and not its size. The other quantities are unchecked. No measured shift was compared for Ac. No measured shift was compared for Ga.", "limits": "There is no silicon channel, gate metal or fixed charge, and the layer was put at the interface by hand. The potentials have no explicit long-range electrostatics. PET-MAD's energies favour large dipoles more than r²SCAN's do, so it probably exaggerates differences between layers. The slab's free faces can set its gap. The melt's height is fixed by an assumed volume for each oxide, which the added thickness mostly repeats.", "note": "This is one small glass. Its step scatters from glass to glass by 0.6 to 1.2 V, depending on the layer, so only the mean of many is a prediction. A state's shares are as the DFT code divides it among the atoms, and another division would give other shares.", "zero_of_the_shifts": "The blank only adds HfO₂ to HfO₂, which should shift nothing, yet its vacuum step lies 0.26 ± 0.05 V from that of the stack with no layer, for an unknown cause. So the zero of these shifts is unsure by about that much, and those from the blank were mostly more negative than the measured ones.", "threshold_shift_of_all_cells_V": {"mean": -0.491, "standard_error": 0.072, "cells": 126, "mean_from_the_stack_with_no_layer": -0.238}, "r2SCAN": {"vacuum_step_hafnia_less_silica_eV": -2.265, "slab_gap_eV": 3.853, "highest_filled_state_shares": {"O": 0.94, "Si": 0.03, "Hf": 0.0, "Ac": 0.02, "Ga": 0.01}, "lowest_empty_state_shares": {"O": 0.39, "Si": 0.0, "Hf": 0.61, "Ac": 0.0, "Ga": 0.0}, "threshold_shift_V": 1.531, "largest_force_left_eV_per_angstrom": 0.115, "dopants": {"Ac": {"effective_coordination_number": 5.95, "oxygen_bond_angstrom": 2.568, "share_of_its_oxygens_on_Si": 0.38, "share_of_its_oxygens_on_Hf": 0.58}, "Ga": {"effective_coordination_number": 3.94, "oxygen_bond_angstrom": 1.842, "share_of_its_oxygens_on_Si": 0.75, "share_of_its_oxygens_on_Hf": 0.0}}, "Si_O_Si_bridges": 42, "oxygens_on_one_Si": 12, "O_O_bonds": 0}, "structure_from_the_learned_potentials": {"cell_angstrom": [10.5, 10.5, 30.0], "elements": "O O Si O O O O O O O Si O O O Si Si O O Si Si O O Si Si O O Si O Si Si O Si Si Si Si Si O Si Si O Si O Si O O O O O Si O O O O O O Si O O O O O O O Si O O Si O O O O O O Hf Hf Hf O O O Hf O O O O O Hf O O O Hf Hf Hf O O O Hf O O O O O Hf O O O O O O O Hf O O O O Hf O Hf O O Hf Hf O O O Hf O O O O O Hf O Hf Hf Hf Hf O Hf O O O Hf O Hf Ac O O Ac O O Ac O Ga Ac O Ga Ac O O O O O Ac O", "tags": "10100010110100101111011010000011100011111111101011110000100000100001011122112221211122111112122221211212212122121111121221112222222111121112222111111111111111111111", "positions_angstrom": [[8.309, 8.56, 10.311], [10.096, 2.97, 6.323], [4.806, 9.56, 10.767], [10.276, 7.886, 8.446], [8.275, 9.634, 7.803], [0.673, 5.413, 7.565], [8.092, 4.384, 10.786], [6.567, 9.819, 5.658], [1.035, 6.314, 10.015], [0.348, 0.264, 12.488], [7.968, 6.648, 6.672], [1.122, 6.325, 13.715], [10.433, 0.871, 7.868], [6.603, 4.826, 8.664], [7.919, 7.53, 14.31], [10.237, 1.318, 6.313], [9.644, 4.644, 14.084], [8.194, 0.385, 11.588], [6.965, 1.102, 10.786], [1.883, 5.277, 10.894], [8.426, 7.992, 5.816], [5.012, 3.673, 13.503], [5.019, 3.137, 11.996], [3.906, 7.888, 8.222], [2.931, 6.112, 11.83], [9.047, 0.356, 5.688], [1.273, 0.52, 8.698], [5.052, 3.951, 6.842], [8.095, 9.594, 6.19], [8.754, 8.41, 8.755], [5.464, 4.323, 10.995], [2.479, 7.14, 13.022], [3.112, 2.747, 9.894], [2.573, 0.771, 6.159], [4.541, 2.48, 7.293], [5.128, 10.182, 6.323], [3.505, 7.108, 14.234], [9.528, 1.137, 12.215], [7.217, 7.886, 11.334], [5.83, 0.184, 10.113], [6.692, 5.046, 10.247], [1.761, 8.463, 12.571], [0.629, 4.707, 13.527], [2.628, 4.294, 9.864], [0.922, 4.474, 11.946], [2.347, 10.496, 7.594], [3.637, 2.526, 11.428], [4.578, 6.407, 8.073], [8.838, 3.125, 10.037], [9.739, 2.412, 11.194], [6.616, 6.579, 10.636], [7.647, 2.066, 9.665], [7.896, 7.128, 8.241], [5.435, 1.147, 7.005], [3.135, 2.264, 6.497], [9.962, 4.317, 7.285], [5.91, 8.776, 11.71], [4.354, 2.448, 8.9], [2.32, 7.533, 7.983], [6.473, 6.124, 6.315], [8.878, 5.3, 6.562], [1.109, 0.936, 5.478], [4.207, 8.503, 9.686], [0.96, 6.769, 8.458], [9.624, 3.639, 8.732], [4.681, 8.892, 7.208], [5.628, 5.337, 7.466], [1.855, 1.851, 9.463], [3.78, 10.468, 5.399], [7.941, 7.393, 12.697], [9.057, 1.58, 13.727], [1.037, 9.944, 9.855], [5.847, 5.717, 22.59], [7.102, 2.215, 24.172], [6.799, 2.632, 17.222], [6.06, 2.034, 20.484], [8.57, 5.72, 22.777], [5.848, 2.216, 22.59], [5.81, 0.467, 24.546], [5.673, 5.906, 20.363], [5.808, 7.472, 24.546], [0.972, 8.883, 16.107], [5.01, 2.144, 18.671], [7.384, 9.026, 14.691], [0.555, 3.968, 24.538], [9.687, 7.468, 23.065], [2.74, 3.701, 17.19], [1.419, 6.1, 16.51], [9.894, 5.84, 18.717], [3.597, 0.446, 18.884], [8.813, 0.712, 19.113], [7.104, 9.214, 24.172], [7.264, 0.243, 20.421], [3.323, 2.218, 22.786], [5.851, 9.213, 22.588], [9.685, 3.968, 23.064], [0.556, 0.467, 24.539], [9.769, 7.411, 20.95], [8.572, 9.217, 22.778], [7.048, 5.674, 18.853], [10.322, 2.052, 18.678], [4.434, 7.47, 23.076], [10.194, 0.551, 20.856], [8.252, 7.466, 24.595], [2.997, 3.968, 24.598], [4.62, 7.535, 20.967], [5.809, 3.97, 24.547], [5.043, 9.42, 18.787], [8.25, 3.968, 24.59], [1.847, 9.217, 24.172], [7.572, 2.448, 19.218], [0.555, 7.468, 24.539], [7.112, 7.585, 20.449], [1.766, 4.322, 19.818], [6.407, 6.205, 16.942], [5.041, 3.899, 20.788], [0.733, 2.412, 20.425], [0.598, 5.712, 22.582], [7.583, 7.835, 17.404], [1.848, 5.716, 24.17], [7.104, 5.718, 24.171], [2.039, 9.836, 19.401], [4.694, 0.495, 20.891], [8.399, 3.394, 16.374], [9.686, 0.469, 23.066], [3.32, 9.22, 22.786], [2.996, 0.468, 24.601], [3.321, 5.719, 22.784], [0.595, 2.216, 22.584], [8.252, 0.466, 24.593], [4.436, 0.469, 23.077], [2.601, 2.027, 19.759], [8.536, 7.292, 19.057], [0.553, 9.054, 20.448], [5.908, 9.174, 20.542], [4.437, 3.97, 23.075], [9.982, 3.934, 20.973], [3.522, 3.784, 18.94], [4.278, 5.665, 18.936], [0.597, 9.213, 22.584], [8.568, 2.217, 22.778], [1.849, 2.217, 24.17], [2.995, 7.468, 24.599], [0.477, 5.731, 20.424], [5.754, 9.753, 16.306], [5.756, 4.279, 16.632], [1.606, 7.344, 19.927], [2.691, 7.868, 17.751], [9.561, 9.186, 19.046], [4.826, 7.252, 16.661], [3.679, 4.836, 15.178], [7.147, 6.265, 15.01], [0.652, 7.265, 15.326], [0.224, 4.007, 16.867], [8.083, 0.466, 17.289], [1.747, 9.936, 11.53], [7.584, 3.488, 14.062], [6.226, 1.596, 15.698], [6.266, 2.049, 11.962], [9.432, 7.671, 14.879], [3.576, 10.248, 11.512], [3.497, 10.433, 17.024], [9.538, 10.175, 15.347], [1.548, 3.86, 14.552]]}, "structure_after_r2SCAN": {"cell_angstrom": [10.5, 10.5, 30.0], "elements": "O O Si O O O O O O O Si O O O Si Si O O Si Si O O Si Si O O Si O Si Si O Si Si Si Si Si O Si Si O Si O Si O O O O O Si O O O O O O Si O O O O O O O Si O O Si O O O O O O Hf Hf Hf O O O Hf O O O O O Hf O O O Hf Hf Hf O O O Hf O O O O O Hf O O O O O O O Hf O O O O Hf O Hf O O Hf Hf O O O Hf O O O O O Hf O Hf Hf Hf Hf O Hf O O O Hf O Hf Ac O O Ac O O Ac O Ga Ac O Ga Ac O O O O O Ac O", "tags": "10100010110100101111011010000011100011111111101011110000100000100001011122112221211122111112122221211212212122121111121221112222222111121112222111111111111111111111", "positions_angstrom": [[8.291, 8.598, 10.287], [10.096, 2.97, 6.323], [4.819, 9.572, 10.754], [10.276, 7.886, 8.446], [8.275, 9.634, 7.803], [0.673, 5.413, 7.565], [8.093, 4.372, 10.794], [6.567, 9.819, 5.658], [1.018, 6.3, 10.008], [0.356, 0.277, 12.492], [7.968, 6.648, 6.672], [1.409, 6.313, 13.69], [10.433, 0.871, 7.868], [6.603, 4.826, 8.664], [8.137, 7.706, 14.249], [10.237, 1.318, 6.313], [9.796, 4.803, 14.041], [8.219, 0.413, 11.577], [6.976, 1.105, 10.774], [1.942, 5.288, 10.841], [8.426, 7.992, 5.816], [5.077, 3.74, 13.46], [5.036, 3.148, 11.976], [3.906, 7.888, 8.222], [3.042, 6.158, 11.667], [9.047, 0.356, 5.688], [1.273, 0.52, 8.698], [5.052, 3.951, 6.842], [8.095, 9.594, 6.19], [8.754, 8.41, 8.755], [5.46, 4.318, 10.947], [2.677, 7.178, 12.889], [3.112, 2.751, 9.89], [2.573, 0.771, 6.159], [4.541, 2.48, 7.293], [5.128, 10.182, 6.323], [3.782, 7.193, 14.017], [9.552, 1.178, 12.183], [7.232, 7.915, 11.329], [5.858, 0.172, 10.09], [6.698, 5.053, 10.246], [1.823, 8.459, 12.53], [0.786, 4.741, 13.52], [2.639, 4.296, 9.789], [1.068, 4.466, 11.945], [2.347, 10.496, 7.594], [3.63, 2.558, 11.428], [4.578, 6.407, 8.073], [8.839, 3.12, 10.025], [9.796, 2.413, 11.13], [6.646, 6.577, 10.672], [7.65, 2.069, 9.645], [7.896, 7.128, 8.241], [5.435, 1.147, 7.005], [3.135, 2.264, 6.497], [9.962, 4.317, 7.285], [5.91, 8.786, 11.71], [4.354, 2.448, 8.9], [2.32, 7.533, 7.983], [6.473, 6.124, 6.315], [8.878, 5.3, 6.562], [1.109, 0.936, 5.478], [4.211, 8.51, 9.68], [0.96, 6.769, 8.458], [9.624, 3.639, 8.732], [4.681, 8.892, 7.208], [5.628, 5.337, 7.466], [1.861, 1.845, 9.46], [3.78, 10.468, 5.399], [8.043, 7.488, 12.654], [9.12, 1.702, 13.671], [1.032, 9.947, 9.854], [6.111, 6.063, 22.54], [7.366, 2.561, 24.121], [6.982, 2.951, 17.198], [6.277, 2.369, 20.432], [8.834, 6.065, 22.726], [6.112, 2.562, 22.539], [6.074, 0.812, 24.496], [5.858, 6.247, 20.286], [6.072, 7.818, 24.496], [1.254, 9.069, 15.912], [5.219, 2.476, 18.649], [7.63, 9.21, 14.627], [0.819, 4.314, 24.488], [9.95, 7.814, 23.014], [2.932, 3.868, 17.186], [1.682, 6.343, 16.421], [10.087, 6.175, 18.666], [3.799, 0.783, 18.805], [9.0, 1.039, 19.055], [7.368, 9.56, 24.121], [7.47, 0.57, 20.374], [3.586, 2.564, 22.736], [6.114, 9.559, 22.538], [9.949, 4.314, 23.013], [0.82, 0.813, 24.488], [9.983, 7.751, 20.911], [8.836, 9.563, 22.728], [7.237, 6.015, 18.814], [10.533, 2.355, 18.636], [4.698, 7.816, 23.026], [10.4, 0.886, 20.829], [8.516, 7.812, 24.544], [3.261, 4.314, 24.548], [4.839, 7.892, 20.933], [6.073, 4.316, 24.496], [5.275, 9.802, 18.7], [8.513, 4.314, 24.54], [2.111, 9.562, 24.121], [7.787, 2.79, 19.203], [0.819, 7.814, 24.488], [7.316, 7.963, 20.359], [1.909, 4.64, 19.675], [6.601, 6.506, 16.866], [5.258, 4.245, 20.776], [0.948, 2.748, 20.357], [0.862, 6.058, 22.532], [7.848, 8.111, 17.296], [2.112, 6.061, 24.12], [7.368, 6.064, 24.121], [2.252, 10.171, 19.35], [4.912, 0.828, 20.867], [8.544, 3.746, 16.375], [9.949, 0.814, 23.015], [3.584, 9.566, 22.735], [3.26, 0.814, 24.55], [3.585, 6.065, 22.734], [0.859, 2.562, 22.534], [8.515, 0.812, 24.543], [4.7, 0.814, 23.027], [2.825, 2.36, 19.775], [8.729, 7.628, 18.969], [0.764, 9.395, 20.374], [6.097, 9.526, 20.468], [4.7, 4.316, 23.024], [10.208, 4.28, 20.946], [3.719, 4.098, 18.893], [4.442, 5.996, 18.918], [0.861, 9.559, 22.533], [8.832, 2.563, 22.727], [2.113, 2.563, 24.12], [3.258, 7.814, 24.549], [0.684, 6.08, 20.342], [5.958, 10.099, 16.168], [5.887, 4.594, 16.661], [1.809, 7.681, 19.872], [2.909, 8.202, 17.635], [9.777, 9.522, 18.972], [5.07, 7.616, 16.582], [3.8, 4.987, 15.126], [7.372, 6.458, 14.983], [0.91, 7.442, 15.168], [0.392, 4.308, 16.857], [8.22, 0.79, 17.276], [1.754, 9.948, 11.522], [7.68, 3.686, 14.005], [6.423, 1.964, 15.639], [6.259, 2.041, 11.935], [9.684, 7.824, 14.731], [3.589, 10.277, 11.484], [3.67, 10.774, 16.966], [9.796, 10.343, 15.259], [1.652, 3.876, 14.573]]}, "run_times": ["melt and quench of 2 cells with the learned potential PET-MAD, 64 runs (164 atoms): 3,773 to 7,438 s each on 4 vCPUs (AMD EPYC).", "r²SCAN relaxation, 128 runs (164 atoms): 340 to 8,489 s each on 16 vCPUs (AMD EPYC, Intel Xeon).", "HSE06 single point, 4 runs (164 atoms): 819 to 1,460 s each on 16 vCPUs (AMD EPYC)."]}